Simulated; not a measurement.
{"formula": "BaPt2P3", "space_group": "P2_1/c", "property": "dielectric response", "method": {"name": "r²SCAN perturbation theory, at 0 K", "program": "dft", "known_error": "In our tests against measurements, in r²SCAN, electronic permittivities over 5, in transition metals' compounds, were typically 16% too high (12 crystals), and static ones from 20 to 40 were 16% off (20, mostly measured at room temperature)."}, "notes": ["The indices and the reflectance, at normal incidence, hold well below the gap and above the vibrations, and the polarisability is by Clausius and Mossotti's relation. A single permittivity is a mean over directions, and the single index and the reflectance follow from the mean electronic permittivity. The principal indices are listed lowest first, and the birefringence is their spread.", "Tensors have x along a and y in the plane of a and b, and a Born tensor is that of the atom at its site's listed position, with a row for each direction of the field. An element's sites are numbered in the structure's order.", "The listed frequencies are harmonic, at Γ and transverse, with each degenerate set given once. Stability away from Γ wasn't calculated.", "The values leave out spin–orbit coupling."], "caution": "Some of these results are doubtful; see the notes after them.", "structure": {"cell": {"a": 8.365, "b": 5.802, "c": 11.7, "beta": 106.78}, "sites": [["Ba", "4e", 0.2403, 0.0861, 0.3521], ["Pt", "2a", 0, 0, 0], ["Pt", "2b", 0.5, 0, 0], ["Pt", "4e", 0.3384, 0.5161, 0.1613], ["P", "4e", 0.0693, 0.1207, 0.5699], ["P", "4e", 0.2757, 0.6158, 0.5829], ["P", "4e", 0.4551, 0.1522, 0.1746]], "relaxed_in": "r²SCAN", "starting_structure": "a calculated one from the Materials Project"}, "values": {"static_permittivity": 28.8, "electronic_permittivity": 16.7, "ionic_permittivity": 12.2, "refractive_index": 4.08, "principal_refractive_indices": [3.631, 4.083, 4.492], "birefringence": 0.861, "reflectance_below_the_gap": 0.368, "electronic_polarisability_Å3_per_formula_unit": 27.2, "static_permittivity_tensor": [[26.8, 0, 4.8], [0, 36.3, 0], [4.8, 0, 23.4]], "electronic_permittivity_tensor": [[19.0, 0, 2.6], [0, 16.7, 0], [2.6, 0, 14.4]], "born_charges_e": [{"site": "Ba", "mean": 3.07, "tensor": [[3.21, 0.31, -0.79], [-0.03, 2.68, 0.13], [-0.61, 0.02, 3.31]]}, {"site": "Pt1", "mean": -2.43, "tensor": [[-2.25, -0.34, 0.02], [-0.16, -2.64, 0.99], [-0.41, 0.2, -2.39]]}, {"site": "Pt2", "mean": -1.7, "tensor": [[-1.01, 1.51, -0.78], [1.35, -2.25, 1.42], [-1.57, 1.19, -1.86]]}, {"site": "Pt3", "mean": -2.69, "tensor": [[-2.13, 0.35, 0.04], [0.24, -3.09, 0.08], [0.54, 0.09, -2.84]]}, {"site": "P1", "mean": -0.42, "tensor": [[-0.94, 0.66, 0.55], [0.75, 0.35, 0.21], [0.18, 0.43, -0.68]]}, {"site": "P2", "mean": 0.91, "tensor": [[0.28, -0.05, 0.16], [-0.06, 1.25, 0.09], [0.32, -0.45, 1.21]]}, {"site": "P3", "mean": 1.19, "tensor": [[1.21, 0.62, 0.42], [0.12, 1.25, 0.24], [0.57, -0.38, 1.11]]}], "infrared_active_frequencies_cm-1": [32, 35, 45, 46, 58, 58, 72, 73, 77, 83, 92, 97, 99, 106, 111, 122, 127, 135, 143, 144, 148, 201, 204, 250, 253, 282, 296, 299, 302, 341, 349, 361, 363, 382, 384, 411, 447, 478, 481], "permittivity_that_each_adds": [5.03, 1.55, 0.29, 0.75, 0.11, 0.85, 0.05, 0.6, 0.07, 0.19, 0.06, 0.24, 0.98, 0.32, 0.0, 0.31, 0.0, 0.0, 0.01, 0.0, 0.01, 0.01, 0.2, 0.12, 0.03, 0.01, 0.04, 0.03, 0.1, 0.04, 0.01, 0.0, 0.02, 0.06, 0.04, 0.0, 0.01, 0.0, 0.01], "other_optical_frequencies_cm-1": [36, 44, 59, 60, 78, 92, 93, 107, 109, 118, 133, 149, 229, 232, 255, 256, 287, 302, 356, 357, 380, 381, 391, 394, 434, 446, 447, 456, 488, 493], "highest_polar_longitudinal_frequency_cm-1": 482}, "ground_state": {"method": "r²SCAN", "program": "dft", "energy_above_hull_meV_per_atom": 0, "magnetic_order": "none"}, "notes_on_the_results": {"notes": ["The k-mesh may be coarse for the vibrations. It wasn't refined further, since a small error in their forces would change the static permittivity by under 4%.", "The least direct gap is only 0.58 eV in r²SCAN, whose gaps are usually too narrow, so the electronic permittivity and the figures that grow with it may be too large. In our tests r²SCAN's ε∞ was 7% above measurement in GaAs, but 29% in Cu₂O, whose band edge has d states.", "Of the 12.2 that the ions add to the mean permittivity, 5.03 comes from the vibration at 32 cm⁻¹ (kinetic energy 64% Ba and 33% Pt), 1.55 from that at 35 cm⁻¹ (79% Ba and 20% Pt) and 0.98 from that at 99 cm⁻¹ (48% Pt and 47% Ba). The polar vibrations' mean frequency, weighted by what each adds and taken over inverse squares, is 41 cm⁻¹.", "The lowest optical vibration's kinetic energy is 64% Ba and 33% Pt, and the highest one's 100% P.", "With so narrow a gap the electronic permittivity can be far off.", "The structure's symmetry forbids piezoelectricity.", "The remaining notes are on the crystal's structure and ground state.", "In r²SCAN, a gap as narrow as this crystal's is often half the real one, or less."]}, "run_times": {"this_property": ["r²SCAN DFPT Γ-point phonons, permittivity and Born charges with their ground state (24 atoms, 80 k-points, further k-points of its own for the field's response): 12 min on 16 vCPUs (AMD EPYC)."]}}